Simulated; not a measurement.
{"series": "A molecule breaks one of a surface atom's bonds (the etchant: HX; the proton's relay: none; the surface: Si(100)-(2×1), with one X on each dimer atom; the site: 1; the bond: to *Si (a back bond); the atom's end groups: X₃; the atom's bonds to the solid: 1; the earlier steps: 2 × X₂; the atom's replaced neighbours: 1 Ge)", "what_changes": "the halogen X", "about": "These values are gathered from the members' own records, and the series may have further members that aren't given here. A pair of members is compared in the methods that have both. The methods disagree on it if two put it in opposite orders, each by more than any stated margin, and it's otherwise too close to tell if one is within that margin. Signs are counted likewise. A percentage is null where the mean size is within the margin. Agreement between methods doesn't show that they're right.", "quantities": [{"quantity": "the adsorption energy, in eV", "methods_and_checks": ["Plane-wave PAW DFT on slabs in the DFT code, with no zero-point terms. A learned potential proposed the structures, r²SCAN+rVV10 converged them, and any other method is a single point on those. Where 17 saddles from the same search were set against experiments, mostly for small molecules on silicon and metals, r²SCAN+rVV10's energy from the gas was off by 0.38 eV on average (70% of their mean size), and too low in 16. Against seven measured activation energies of eliminations from silanes, halodisilanes and germanes in the gas, r²SCAN+rVV10 with zero-point terms was off by 0.18 eV on average (8%), and missed our mark on the changes between like reactions (0.28 eV off, or about 100% of their mean size). On those molecules ωB97M-V (7%) and CCSD(T) (5%) met our marks. The highest step of one atom's removal didn't predict the measured activation energies of eight whole etches of Si and SiO₂, and missed our mark. Three of those, all by halogens or their atoms, had a stage for which no path to a stable product was found, and the other five were off by 0.8 eV on average (about 80%). RPBE has no dispersion term, so can put a state that dispersion binds, as it does a large adsorbed molecule, far too high. The methods' agreement is therefore also counted without it. A value “on a cluster” is a hybrid's on the slab, corrected to the named method on a cluster that is cut from it, and so isn't independent of that hybrid's."], "members": [{"member": "F", "note": "Earlier steps left its group in a pit, and the value includes the relief of any strain there.", "r²SCAN+rVV10": -0.32, "CCSD(T) on a cluster": -0.3, "HSE06-D3(BJ)": -0.19, "rev-vdW-DF2": -0.2, "RPBE": 0.21, "ωB97M-V": -0.32}, {"member": "Cl", "note": "Its own record lists a doubt. Its path starts with one bond already parted, for which no saddle was located. Earlier steps left its group in a pit, and the value includes the relief of any strain there. Its layer is crowded, and the value includes that strain or its relief.", "r²SCAN+rVV10": -0.22, "HSE06-D3(BJ)": -0.23, "rev-vdW-DF2": -0.21, "RPBE": 0.04, "ωB97M-V on a cluster": -0.2}], "agreement": {"margin": 0.03, "all methods but CCSD(T) on a cluster and RPBE and ωB97M-V on a cluster": {"on_each_member's_sign": {"agree": 2, "disagree": 0}, "on_each_pair's_order": {"agree": 0, "disagree": 1}}, "all methods": {"on_each_member's_sign": {"agree": 0, "disagree": 2}, "on_each_pair's_order": {"agree": 0, "disagree": 1}}, "HSE06-D3(BJ) against r²SCAN+rVV10": {"on_each_member's_sign": {"agree": 2, "disagree": 0}, "on_each_pair's_order": {"agree": 0, "disagree": 1}, "mean_difference": 0.06, "mean_absolute_difference_as_percent_of_the_mean_size": 25.9, "mean_absolute_difference_in_changes_between_members_as_percent_of_their_mean_size": 140.0}, "rev-vdW-DF2 against r²SCAN+rVV10": {"on_each_member's_sign": {"agree": 2, "disagree": 0}, "on_each_pair's_order": {"agree": 0, "disagree": 0, "too_close_to_tell": 1}, "mean_difference": 0.065, "mean_absolute_difference_as_percent_of_the_mean_size": 24.1, "mean_absolute_difference_in_changes_between_members_as_percent_of_their_mean_size": 110.0}, "RPBE against r²SCAN+rVV10": {"on_each_member's_sign": {"agree": 0, "disagree": 2}, "on_each_pair's_order": {"agree": 0, "disagree": 1}, "mean_difference": 0.395, "mean_absolute_difference_as_percent_of_the_mean_size": 146.3, "mean_absolute_difference_in_changes_between_members_as_percent_of_their_mean_size": 270.0}}}, {"quantity": "the reaction energy, in eV", "methods_and_checks": ["Plane-wave PAW DFT on slabs in the DFT code, with no zero-point terms. A learned potential proposed the structures, r²SCAN+rVV10 converged them, and any other method is a single point on those. Where 17 saddles from the same search were set against experiments, mostly for small molecules on silicon and metals, r²SCAN+rVV10's energy from the gas was off by 0.38 eV on average (70% of their mean size), and too low in 16. Against seven measured activation energies of eliminations from silanes, halodisilanes and germanes in the gas, r²SCAN+rVV10 with zero-point terms was off by 0.18 eV on average (8%), and missed our mark on the changes between like reactions (0.28 eV off, or about 100% of their mean size). On those molecules ωB97M-V (7%) and CCSD(T) (5%) met our marks. The highest step of one atom's removal didn't predict the measured activation energies of eight whole etches of Si and SiO₂, and missed our mark. Three of those, all by halogens or their atoms, had a stage for which no path to a stable product was found, and the other five were off by 0.8 eV on average (about 80%). RPBE has no dispersion term, so can put a state that dispersion binds, as it does a large adsorbed molecule, far too high. The methods' agreement is therefore also counted without it. A value “on a cluster” is a hybrid's on the slab, corrected to the named method on a cluster that is cut from it, and so isn't independent of that hybrid's."], "members": [{"member": "F", "note": "Earlier steps left its group in a pit, and the value includes the relief of any strain there.", "r²SCAN+rVV10": -1.32, "CCSD(T) on a cluster": -1.44, "HSE06-D3(BJ)": -1.27, "rev-vdW-DF2": -1.31, "RPBE": -1.99, "ωB97M-V": -1.29}, {"member": "Cl", "note": "Its own record lists a doubt. Earlier steps left its group in a pit, and the value includes the relief of any strain there. Its layer is crowded, and the value includes that strain or its relief.", "r²SCAN+rVV10": -2.95, "HSE06-D3(BJ)": -2.64, "rev-vdW-DF2": -2.7, "RPBE": -4.3, "ωB97M-V on a cluster": -2.8}], "agreement": {"margin": 0.03, "all methods but CCSD(T) on a cluster and RPBE and ωB97M-V on a cluster": {"on_each_member's_sign": {"agree": 2, "disagree": 0}, "on_each_pair's_order": {"agree": 1, "disagree": 0}}, "all methods": {"on_each_member's_sign": {"agree": 2, "disagree": 0}, "on_each_pair's_order": {"agree": 1, "disagree": 0}}, "HSE06-D3(BJ) against r²SCAN+rVV10": {"on_each_member's_sign": {"agree": 2, "disagree": 0}, "on_each_pair's_order": {"agree": 1, "disagree": 0}, "mean_difference": 0.18, "mean_absolute_difference_as_percent_of_the_mean_size": 8.4, "mean_absolute_difference_in_changes_between_members_as_percent_of_their_mean_size": 16.0}, "rev-vdW-DF2 against r²SCAN+rVV10": {"on_each_member's_sign": {"agree": 2, "disagree": 0}, "on_each_pair's_order": {"agree": 1, "disagree": 0}, "mean_difference": 0.13, "mean_absolute_difference_as_percent_of_the_mean_size": 6.1, "mean_absolute_difference_in_changes_between_members_as_percent_of_their_mean_size": 14.7}, "RPBE against r²SCAN+rVV10": {"on_each_member's_sign": {"agree": 2, "disagree": 0}, "on_each_pair's_order": {"agree": 1, "disagree": 0}, "mean_difference": -1.01, "mean_absolute_difference_as_percent_of_the_mean_size": 47.3, "mean_absolute_difference_in_changes_between_members_as_percent_of_their_mean_size": 41.7}}}]}